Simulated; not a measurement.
{"formula": "Ba2SnSbS5", "space_group": "Cmc2_1", "property": "relaxed structure and formation energy", "method": {"name": "r²SCAN+rVV10", "program": "dft", "known_error": "On compounds with a large volume per atom in our tests, it missed measured formation enthalpies by 0.06 eV per atom and volumes by 1.7% on average. Its competing phases and elements may have used any of our builds. Put on one zero, their energies agreed within 0.13 meV per atom in nine of ten, but about one magnetic run in fifty ended in another state."}, "notes": ["A learned potential took the relaxation's first steps, and DFT finished it. No distortion of lower symmetry was looked for, except any that an order of spins or orbitals brings, so the crystal may be unstable against one.", "The values with spin–orbit coupling rest on a further run, with no atom moved. All the others leave it out.", "The hull is built from a list of measured and predicted phases of these elements, in the same method. Most of those were relaxed by a learned potential and then loosely by DFT, which in a few left the potential's cell as it was.", "The states at the Fermi level are averaged over about 0.1 eV.", "A label such as Ba1 counts that element's sites, in the structure's order.", "Our list of phases has no other structure of this formula, so none was compared."], "values": {"formation_energy_eV_per_atom": -1.344, "energy_above_hull_meV_per_atom": 58, "cohesive_energy_eV_per_atom": 4.24, "band_gap_eV": 0.0, "states_at_fermi_level_per_eV_per_atom": 0.2, "unenhanced_sommerfeld_coefficient_mJ_per_K2_per_mol_of_atoms": 0.47, "density_g_per_cm3": 4.58, "volume_Å3_per_atom": 27.2, "magnetic_order": "none", "formation_energy_with_spin_orbit_eV_per_atom": -1.34, "band_gap_with_spin_orbit_eV": 0.0, "states_at_fermi_level_with_spin_orbit_per_eV_per_atom": 0.2, "dimensions_of_bonding": 3, "is_polar": true, "nearest_neighbours_Å": {"Sb–S": 2.44, "Sn–S": 2.45, "Ba–S": 3.12}, "neighbours": {"Ba1": "8 S at 3.12 to 3.37 Å", "Ba2": "9 S at 3.19 to 4.05 Å and 1 Sb at 3.81 Å", "Sn": "4 S (1 at 2.45, 2 at 2.49 and 1 at 2.54 Å) [SnS₄, with angles of 92, 107, 108 and 129°]", "Sb": "6 S (1 at 2.44 and 5 at 2.77 to 3.27 Å) [SbS₆ octahedron, uneven bonds, angles 76 to 108°]", "S1": "2 Sn at 2.49 Å (129° apart), 1 Sb at 3.27 Å and 3 Ba (1 at 3.29, 1 at 3.69 and 1 at 4.05 Å)", "S2": "2 Sb at 2.77 Å (108° apart) and 3 Ba (1 at 3.12 and 2 at 3.27 Å)", "S3": "1 Sn at 2.54 Å, 2 Sb at 3.01 Å and 3 Ba (2 at 3.37 and 1 at 3.42 Å)", "S4": "1 Sb at 2.44 Å and 4 Ba (2 at 3.26 and 2 at 3.27 Å)", "S5": "1 Sn at 2.45 Å and 4 Ba (2 at 3.19 and 2 at 3.24 Å)"}, "shortest_distances_of_other_pairs_Å": {"Sn–Sb": 3.77}, "lowest_mixture_of_other_formulas": [{"formula": "Ba2SnS4", "space_group": "P2_1/c", "share_of_atoms": 0.518, "formation_energy_eV_per_atom": -1.707, "structure_is_from": "the Materials Project"}, {"formula": "BaSb2S4", "space_group": "P2_1/c", "share_of_atoms": 0.259, "formation_energy_eV_per_atom": -1.015, "structure_is_from": "the Materials Project"}, {"formula": "BaSnS3", "space_group": "Pnma", "share_of_atoms": 0.185, "formation_energy_eV_per_atom": -1.373, "structure_is_from": "the Materials Project"}, {"formula": "Sb", "share_of_atoms": 0.037}], "energy_above_that_mixture_meV_per_atom": 58}, "structure": {"cell": {"a": 4.486, "b": 17.929, "c": 12.176}, "sites": [["Ba", "4a", 0, 0.1144, 0], ["Ba", "4a", 0, 0.1277, 0.3821], ["Sn", "4a", 0, 0.4434, 0.237], ["Sb", "4a", 0, 0.2185, 0.6651], ["S", "4a", 0, 0.0365, 0.6538], ["S", "4a", 0, 0.2869, 0.0314], ["S", "4a", 0, 0.3143, 0.3223], ["S", "4a", 0, 0.3535, 0.6884], ["S", "4a", 0, 0.4967, 0.9174]], "relaxed_in": "r²SCAN+rVV10", "before_relaxation": {"source": "a calculated one from the Alexandria database", "space_group": "Cmc2_1", "cell": {"a": 4.486, "b": 18.248, "c": 12.506}, "sites": [["Ba", "4a", 0, 0.1143, 0], ["Ba", "4a", 0, 0.1288, 0.3798], ["Sn", "4a", 0, 0.4421, 0.2339], ["Sb", "4a", 0, 0.2182, 0.6629], ["S", "4a", 0, 0.0399, 0.6475], ["S", "4a", 0, 0.2859, 0.0308], ["S", "4a", 0, 0.3151, 0.3184], ["S", "4a", 0, 0.353, 0.687], ["S", "4a", 0, 0.4973, 0.9102]]}}, "notes_on_the_results": {"notes": ["Through its 8 S, Ba1 shares faces with 4 Ba, edges with 2 Ba, 2 Sn and 3 Sb, and corners with 4 Ba, 2 Sn and 3 Sb. Through its 9 S, Ba2 shares faces with 4 Ba and 1 Sb, edges with 2 Ba, 2 Sn and 2 Sb, and corners with 6 Ba, 3 Sn and 3 Sb. Through its 4 S, Sn shares edges with 4 Ba and 2 Sb, and corners with 5 Ba and 2 Sn (Sn–S–Sn 129°). Through its 6 S, Sb shares a face with 1 Ba, edges with 5 Ba, 2 Sn and 2 Sb, and corners with 6 Ba.", "The formation energy is relative to bcc Ba, grey Sn, rhombohedral Sb and orthorhombic S₈.", "No moments survive from a start with parallel spins."]}, "run_times": {"relaxation_and_ground_state": ["The learned potential PET-MAD, first guess at the structure, which DFT may not use (18 atoms): 16 s on 4 vCPUs (AMD EPYC).", "r²SCAN+rVV10 single point (18 atoms, 24 k-points, spin-polarised): 40 s on 4 vCPUs (AMD EPYC).", "r²SCAN+rVV10 single point, 3 runs (18 atoms): from 18 s (80 k-points, spin-polarised, light settings) to 20 s (180 k-points) on 16 vCPUs (AMD EPYC), summing to 56 s.", "r²SCAN+rVV10 relaxation (18 atoms, 80 k-points, 7 steps): 55 s on 16 vCPUs (AMD EPYC).", "r²SCAN+rVV10 single point with band energies (18 atoms, 120 k-points, bands at 118 k-points): 52 s on 16 vCPUs (AMD EPYC).", "r²SCAN+rVV10 single point with density of states (18 atoms, 60 k-points, 480-point k-mesh for the density of states): 47 s on 16 vCPUs (AMD EPYC).", "r²SCAN+rVV10+SOC single point with density of states (18 atoms, 60 k-points, 480-point k-mesh for the density of states): 2.3 min on 16 vCPUs (AMD EPYC).", "Together these used 97 vCPU-minutes."]}}